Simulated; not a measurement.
{"formula": "Ca3PN", "space_group": "Pnma", "property": "electric field gradients and quadrupole couplings", "method": {"name": "r²SCAN", "program": "dft", "known_error": "In our tests on 74 crystals, 83 quadrupole couplings of various elements lay typically 10% from the measured ones, and within 25% four times in five, though small ones can be far off."}, "notes": ["The gradients are for atoms at rest. Vzz is the tensor's principal value of largest size. A coupling is the size of eQVzz/h, for the isotope's tabulated quadrupole moment Q (Stone, IAEA, INDC(NDS)-0833, 2021). A site's number counts its element's sites in the structure's order.", "The remaining notes are on the crystal's structure and ground state.", "The gap in r²SCAN is typically 20 to 30% too narrow, by our tests."], "caution": "Some of these results are doubtful; see the notes after them.", "structure": {"cell": {"a": 6.701, "b": 9.403, "c": 6.616}, "sites": [["Ca", "4c", 0.0183, 0.25, 0.0653], ["Ca", "8d", 0.2089, 0.0345, 0.7087], ["P", "4c", 0.4628, 0.25, 0.9929], ["N", "4a", 0, 0, 0]], "relaxed_in": "r²SCAN", "starting_structure": "a guess, made by putting other elements into another crystal's structure, and relaxing or resizing it with learned potentials"}, "values": {"sites": {"Ca1": {"Vzz_1e21_V_per_m2": -9.09, "asymmetry": 0.24, "isotope": "43Ca", "quadrupole_coupling_size_MHz": 8.96, "highest_NQR_line_MHz": 1.91}, "Ca2": {"Vzz_1e21_V_per_m2": -8.45, "asymmetry": 0.06, "isotope": "43Ca", "quadrupole_coupling_size_MHz": 8.34, "highest_NQR_line_MHz": 1.79}, "P": {"Vzz_1e21_V_per_m2": 1.27, "asymmetry": 0.97}, "N": {"Vzz_1e21_V_per_m2": -0.53, "asymmetry": 0.93, "Vzz_axis": "at 36° to its shortest bond (to Ca)", "isotope": "14N", "quadrupole_coupling_size_MHz": 0.261, "highest_NQR_line_MHz": 0.257}}}, "ground_state": {"method": "r²SCAN", "program": "dft", "energy_above_hull_meV_per_atom": 0, "magnetic_order": "none"}, "notes_on_the_results": {"notes": ["By Löwdin's projections, N's p orbital along the axis of Vzz holds 1.47 electrons, and the two across it 1.46 each on average. These counts move charge from anions to cations, so they compare only between sites with like neighbours, and to about 0.03 electron. In our tests an imbalance of under 0.2 electron followed the gradient poorly.", "Where the asymmetry is near 1, Vzz's sign and axis say little."]}, "run_times": {"this_property": ["r²SCAN single point with electric field gradients (20 atoms, 96 k-points): 20 s on 4 vCPUs (AMD EPYC).", "r²SCAN single point (20 atoms, 96 k-points): 27 s on 4 vCPUs (AMD EPYC).", "Together these used 3.1 vCPU-minutes."]}}